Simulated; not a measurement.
{"material": "amorphous SiO₂/largely crystalline HfO₂ with an oxide layer of Ga, at 3.6×10¹⁴ cations/cm²", "family": "thinner and thicker dipole layers between amorphous silica and largely crystalline hafnia", "design": {"dopant": "Ga", "codopant": null, "share": 50, "cations": 4}, "added_cations_1e14_per_cm2": {"Ga": 3.63}, "method": "Learned potentials made this structure. NEP89 quenched the two films, and PET-MAD relaxed them, and then, with every mass set to 25 u, melted the middle of the stack at 5000 K, held it at 3200 K for 4.5 ps, cooled it to 1400 K in 9 ps and then to 100 K, and relaxed it. r²SCAN at 500 eV (PAW, Γ point, dipole correction) then relaxed it for up to 12 steps, towards 0.12 eV/Å. Atoms tagged 0 stayed where the potentials put them, and those tagged 2 moved as one body. The undoped stacks' and crystalline oxides' values were calculated beforehand in the DFT code, with the same PAW files. A threshold shift is the vacuum step of a blank, which is the same stack with a layer of HfO₂, less this stack's. The blank's layer has as many cations as this one. What HSE06 adds to the blank is taken from a blank with eight. No cell was tested for whether bonds still join the silica to the hafnia.", "check_against_measurements": "At this dose the method failed its check. With La, Al and Y, mean shifts from the blank were 0.165 V off, where predicting no shift gives 0.166, though the three came out in the measured order. From the stack with no layer, which wasn't the check's zero, they were 0.05 V off. The measured values were interpolated or scaled from other doses, and the other elements and quantities are unchecked at this one. No measured shift was compared for Ga.", "limits": "There is no silicon channel, gate metal or fixed charge, and the layer was put at the interface by hand. The potentials have no explicit long-range electrostatics. PET-MAD's energies favour large dipoles more than r²SCAN's do, so it probably exaggerates differences between layers. The slab's free faces can set its gap. The melt's height is fixed by an assumed volume for each oxide, which the added thickness mostly repeats.", "note": "This is one small glass. Its step scatters from glass to glass by 0.6 to 1.2 V, depending on the layer, so only the mean of many is a prediction. A state's shares are as the DFT code divides it among the atoms, and another division would give other shares.", "zero_of_the_shifts": "The blank only adds HfO₂ to HfO₂, which should shift nothing, yet its vacuum step lies 0.21 ± 0.05 V from that of the stack with no layer, for an unknown cause. So the zero of these shifts is unsure by about that much, and those from the blank were mostly more negative than the measured ones.", "threshold_shift_of_all_cells_V": {"mean": 0.1, "standard_error": 0.074, "cells": 126, "mean_from_the_stack_with_no_layer": 0.311}, "r2SCAN": {"vacuum_step_hafnia_less_silica_eV": -0.181, "slab_gap_eV": 3.824, "highest_filled_state_shares": {"Si": 0.0, "O": 0.95, "Hf": 0.05, "Ga": 0.0}, "lowest_empty_state_shares": {"Si": 0.07, "O": 0.59, "Hf": 0.24, "Ga": 0.1}, "threshold_shift_V": -1.259, "largest_force_left_eV_per_angstrom": 0.141, "dopants": {"Ga": {"effective_coordination_number": 4.26, "oxygen_bond_angstrom": 1.899, "share_of_its_oxygens_on_Si": 0.31, "share_of_its_oxygens_on_Hf": 0.88}}, "Si_O_Si_bridges": 43, "oxygens_on_one_Si": 10, "O_O_bonds": 0}, "structure_from_the_learned_potentials": {"cell_angstrom": [10.5, 10.5, 28.0], "elements": "Si Si Si O O Si O Si O O O O O Si O Si O Si O O O Si O O Si O O O O O Si Si Si O Si Si O Si O O O O Si O Si O O O O O Si Si O O O Si Si O O O Si O O Si O O O O O O O O O O Hf O Hf Hf Hf O O Hf O O O O O O Hf Hf O Hf Hf O O Hf Hf O O Hf Hf Hf O O O Hf O Hf O Hf Hf O O O O O Hf O O Hf O O O O O O O O O O Hf O O O O O Hf O O Hf O O O Hf Ga O O O Ga O O Ga Ga O", "tags": "0111111110000101010111011111001000110011111001111100000000010000100101112111222211211221122121221212212121112212111211221111212112112221212222211111111111", "positions_angstrom": [[6.223, 4.49, 6.766], [5.944, 4.32, 9.786], [8.278, 2.608, 10.623], [3.927, 3.153, 12.305], [7.686, 2.671, 15.174], [0.76, 5.709, 11.062], [0.781, 5.147, 9.534], [8.491, 3.614, 16.24], [9.874, 5.609, 11.906], [4.187, 0.811, 6.115], [7.568, 8.087, 6.217], [6.368, 3.982, 8.294], [7.666, 4.291, 6.018], [4.266, 7.696, 11.788], [9.73, 7.758, 7.698], [4.249, 1.56, 12.181], [4.166, 2.169, 8.309], [7.272, 0.676, 12.368], [9.373, 4.705, 7.952], [8.341, 1.842, 12.059], [3.22, 0.626, 12.953], [1.695, 10.48, 13.214], [4.89, 8.663, 6.57], [7.694, 5.081, 16.148], [8.763, 6.748, 12.298], [6.455, 5.766, 10.16], [8.202, 7.445, 10.9], [7.054, 10.333, 11.025], [3.679, 10.112, 8.409], [10.27, 10.38, 7.426], [7.486, 0.139, 9.464], [9.988, 9.17, 8.44], [6.169, 7.696, 7.026], [6.127, 0.39, 8.591], [6.757, 7.323, 10.154], [3.532, 4.497, 11.459], [9.416, 6.224, 5.668], [9.2, 7.764, 6.163], [9.608, 3.43, 10.297], [1.949, 4.726, 11.633], [4.293, 7.968, 13.38], [0.975, 7.306, 11.033], [1.569, 8.756, 10.622], [8.571, 9.499, 9.117], [10.389, 3.931, 8.965], [5.676, 8.024, 11.124], [8.271, 1.536, 9.418], [6.812, 3.311, 10.715], [3.179, 8.43, 10.828], [9.415, 7.869, 13.295], [9.216, 4.729, 6.322], [3.746, 9.859, 6.789], [6.428, 7.874, 8.649], [5.076, 3.48, 6.16], [2.205, 9.547, 6.248], [0.645, 10.102, 6.092], [0.906, 2.618, 6.423], [0.977, 9.071, 9.06], [0.717, 1.18, 5.62], [4.335, 4.286, 10.065], [3.995, 2.358, 6.689], [5.842, 6.102, 6.728], [2.51, 2.918, 6.297], [4.596, 0.791, 9.072], [4.426, 1.052, 10.649], [0.59, 2.769, 8.043], [10.373, 3.712, 5.746], [1.217, 9.973, 11.662], [10.183, 8.895, 5.397], [7.539, 6.076, 13.134], [5.779, 1.298, 12.879], [4.052, 5.991, 11.986], [9.787, 4.627, 20.78], [10.083, 8.89, 18.421], [6.305, 1.357, 15.07], [4.752, 2.388, 15.423], [1.038, 0.492, 21.074], [6.287, 8.4, 22.17], [2.783, 3.154, 22.173], [6.287, 9.874, 20.781], [5.735, 3.751, 17.672], [0.578, 10.052, 17.23], [6.287, 1.902, 20.588], [8.224, 3.009, 17.737], [4.541, 1.116, 18.836], [4.535, 1.857, 22.546], [1.037, 1.862, 22.546], [7.03, 8.207, 15.205], [6.391, 1.864, 18.447], [9.787, 3.156, 22.173], [2.788, 9.877, 20.787], [1.087, 4.671, 17.164], [6.284, 3.152, 22.172], [10.386, 6.368, 16.616], [1.037, 7.11, 22.546], [9.79, 8.405, 22.175], [6.164, 8.681, 17.162], [2.787, 1.904, 20.587], [1.012, 0.569, 18.995], [4.537, 0.49, 21.072], [4.535, 5.739, 21.066], [3.023, 7.178, 18.315], [6.29, 7.15, 20.584], [4.44, 8.579, 18.083], [8.033, 1.857, 22.544], [0.934, 7.684, 15.26], [1.774, 6.288, 14.138], [2.595, 1.826, 18.464], [8.038, 7.107, 22.539], [1.036, 5.744, 21.07], [9.596, 7.058, 18.423], [1.033, 4.304, 22.599], [7.577, 7.774, 18.067], [0.667, 3.098, 18.37], [10.068, 3.73, 15.906], [4.536, 4.298, 22.594], [3.962, 4.035, 16.262], [3.064, 3.663, 17.989], [9.793, 1.906, 20.589], [2.788, 8.403, 22.173], [2.125, 0.971, 16.688], [4.801, 5.276, 14.649], [6.374, 0.316, 16.766], [8.054, 0.86, 18.984], [8.035, 4.3, 22.595], [8.21, 5.559, 19.0], [9.789, 9.877, 20.786], [1.069, 6.063, 18.858], [9.937, 9.089, 15.656], [6.286, 4.624, 20.781], [6.38, 5.625, 18.216], [1.866, 8.386, 16.902], [4.538, 7.105, 22.539], [2.786, 7.154, 20.586], [9.798, 7.156, 20.587], [4.539, 5.936, 18.98], [8.036, 5.739, 21.068], [10.006, 1.184, 16.709], [2.784, 4.626, 20.784], [8.037, 0.489, 21.073], [4.539, 9.547, 22.598], [8.036, 9.549, 22.598], [1.039, 9.552, 22.603], [6.624, 6.209, 14.895], [0.887, 2.03, 15.555], [2.081, 3.554, 15.627], [1.733, 9.16, 14.121], [2.841, 5.868, 16.754], [8.566, 8.98, 14.492], [7.637, 10.47, 13.778], [0.826, 1.158, 13.91], [9.668, 1.95, 18.53], [3.509, 6.383, 13.956], [5.642, 6.693, 16.663]]}, "structure_after_r2SCAN": {"cell_angstrom": [10.5, 10.5, 28.0], "elements": "Si Si Si O O Si O Si O O O O O Si O Si O Si O O O Si O O Si O O O O O Si Si Si O Si Si O Si O O O O Si O Si O O O O O Si Si O O O Si Si O O O Si O O Si O O O O O O O O O O Hf O Hf Hf Hf O O Hf O O O O O O Hf Hf O Hf Hf O O Hf Hf O O Hf Hf Hf O O O Hf O Hf O Hf Hf O O O O O Hf O O Hf O O O O O O O O O O Hf O O O O O Hf O O Hf O O O Hf Ga O O O Ga O O Ga Ga O", "tags": "0111111110000101010111011111001000110011111001111100000000010000100101112111222211211221122121221212212121112212111211221111212112112221212222211111111111", "positions_angstrom": [[6.223, 4.49, 6.766], [5.89, 4.312, 9.776], [8.26, 2.625, 10.576], [3.863, 3.156, 12.284], [7.406, 2.804, 14.933], [0.744, 5.703, 11.061], [0.777, 5.148, 9.52], [8.192, 3.772, 15.99], [9.83, 5.605, 11.866], [4.187, 0.811, 6.115], [7.568, 8.087, 6.217], [6.368, 3.982, 8.294], [7.666, 4.291, 6.018], [4.222, 7.586, 11.9], [9.73, 7.758, 7.698], [4.163, 1.578, 12.13], [4.166, 2.169, 8.309], [7.208, 0.721, 12.274], [9.373, 4.705, 7.952], [8.317, 1.848, 12.001], [3.128, 0.634, 12.869], [1.583, 10.543, 13.07], [4.89, 8.663, 6.57], [7.339, 5.209, 15.913], [8.71, 6.726, 12.237], [6.361, 5.773, 10.142], [8.149, 7.449, 10.863], [7.037, 10.325, 10.97], [3.679, 10.112, 8.409], [10.27, 10.38, 7.426], [7.496, 0.15, 9.429], [9.988, 9.17, 8.44], [6.169, 7.696, 7.026], [6.127, 0.39, 8.591], [6.671, 7.327, 10.176], [3.49, 4.499, 11.428], [9.416, 6.224, 5.668], [9.2, 7.764, 6.163], [9.598, 3.434, 10.283], [1.901, 4.687, 11.612], [4.39, 7.688, 13.546], [0.922, 7.301, 10.972], [1.55, 8.75, 10.63], [8.571, 9.499, 9.117], [10.389, 3.931, 8.965], [5.616, 8.012, 11.198], [8.261, 1.556, 9.365], [6.797, 3.322, 10.69], [3.127, 8.452, 11.046], [9.35, 7.848, 13.266], [9.216, 4.729, 6.322], [3.746, 9.859, 6.789], [6.428, 7.874, 8.649], [5.076, 3.48, 6.16], [2.205, 9.547, 6.248], [0.645, 10.102, 6.092], [0.906, 2.618, 6.423], [0.977, 9.071, 9.06], [0.717, 1.18, 5.62], [4.291, 4.195, 10.031], [3.995, 2.358, 6.689], [5.842, 6.102, 6.728], [2.51, 2.918, 6.297], [4.596, 0.791, 9.072], [4.363, 1.048, 10.619], [0.59, 2.769, 8.043], [10.373, 3.712, 5.746], [1.104, 10.02, 11.546], [10.183, 8.895, 5.397], [7.452, 6.094, 13.031], [5.709, 1.318, 12.752], [4.036, 5.97, 11.804], [9.57, 4.69, 20.474], [9.949, 8.954, 18.154], [6.164, 1.363, 14.888], [4.482, 2.215, 15.132], [0.821, 0.555, 20.767], [6.07, 8.464, 21.864], [2.566, 3.217, 21.866], [6.07, 9.938, 20.475], [5.454, 3.746, 17.344], [0.445, 10.106, 16.955], [6.069, 1.965, 20.281], [7.956, 3.117, 17.478], [4.302, 1.206, 18.537], [4.318, 1.92, 22.239], [0.82, 1.926, 22.239], [6.818, 8.308, 14.998], [6.171, 1.922, 18.186], [9.57, 3.219, 21.866], [2.571, 9.94, 20.48], [0.848, 4.716, 16.848], [6.067, 3.216, 21.866], [10.156, 6.457, 16.317], [0.82, 7.174, 22.24], [9.573, 8.468, 21.868], [5.947, 8.772, 16.96], [2.57, 1.968, 20.281], [0.812, 0.655, 18.697], [4.32, 0.554, 20.766], [4.317, 5.802, 20.759], [2.832, 7.238, 18.023], [6.073, 7.214, 20.277], [4.209, 8.665, 17.89], [7.816, 1.921, 22.237], [0.617, 7.745, 14.938], [1.574, 6.449, 13.798], [2.365, 1.931, 18.197], [7.821, 7.171, 22.233], [0.819, 5.807, 20.763], [9.387, 7.15, 18.136], [0.816, 4.368, 22.293], [7.405, 7.904, 17.798], [0.418, 3.186, 18.078], [9.763, 3.892, 15.677], [4.318, 4.362, 22.287], [3.764, 3.869, 15.916], [2.774, 3.778, 17.639], [9.576, 1.97, 20.282], [2.57, 8.466, 21.866], [1.967, 1.052, 16.418], [4.583, 5.145, 14.483], [6.197, 0.376, 16.592], [7.858, 0.93, 18.682], [7.818, 4.363, 22.288], [7.967, 5.648, 18.68], [9.572, 9.94, 20.479], [0.894, 6.118, 18.519], [9.752, 9.24, 15.442], [6.069, 4.687, 20.474], [6.154, 5.635, 17.862], [1.661, 8.4, 16.601], [4.321, 7.169, 22.233], [2.568, 7.217, 20.279], [9.58, 7.22, 20.28], [4.314, 5.962, 18.651], [7.818, 5.802, 20.762], [9.835, 1.268, 16.43], [2.567, 4.69, 20.478], [7.82, 0.552, 20.766], [4.322, 9.61, 22.291], [7.818, 9.612, 22.292], [0.822, 9.616, 22.296], [6.251, 6.358, 14.588], [0.682, 2.07, 15.289], [1.806, 3.599, 15.289], [1.62, 9.245, 13.992], [2.73, 5.965, 16.281], [8.37, 9.014, 14.353], [7.532, 10.531, 13.689], [0.661, 1.226, 13.655], [9.43, 2.026, 18.22], [3.228, 6.448, 14.446], [5.374, 6.838, 16.394]]}, "run_times": ["melt and quench of 2 cells with the learned potential PET-MAD, 64 runs (154 atoms): 1,950 to 4,652 s each on 4 vCPUs (AMD EPYC, Intel Xeon).", "r²SCAN relaxation, 128 runs (154 atoms): 86 to 663 s each on 16 vCPUs (AMD EPYC, Intel Xeon).", "HSE06 single point, 4 runs (154 atoms): 330 to 685 s each on 16 vCPUs (AMD EPYC, Intel Xeon)."]}